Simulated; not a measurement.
{"formula": "Ca3Pt6Al2", "space_group": "Im-3m", "property": "relaxed structure and formation energy", "method": {"name": "r²SCAN", "program": "our DFT code", "known_error": "On alloys and other crystals with few anions or none in our tests, it missed measured formation enthalpies by 0.05 eV per atom and volumes by 1.5% on average. Its competing phases and elements may have used any of our builds. Put on one zero, their energies agreed within 0.13 meV per atom in nine of ten, but about one magnetic run in fifty ended in another state."}, "notes": ["A learned potential took the relaxation's first steps, and DFT finished it. No distortion of lower symmetry was looked for, except any that an order of spins or orbitals brings, so the crystal may be unstable against one.", "The values with spin–orbit coupling rest on a further run, with no atom moved and the spins started along c. All the others leave it out. In our tests on six compounds, our DFT code and VASP differed by 0.01 eV per atom on average in the coupling's effect on the formation energy.", "The hull is built from a list of measured and predicted phases of these elements, in the same method. Most of those were relaxed by a learned potential and then loosely by DFT, which in a few left the potential's cell as it was.", "In our tests the cohesive energies of 22 transition metals missed by 0.4 eV per atom on average, and a compound carries its elements' errors in proportion.", "The states at the Fermi level are averaged over about 0.1 eV.", "The formation energy is relative to fcc Ca, fcc Pt and fcc Al.", "Our list of phases has no other structure of this formula, so none was compared."], "caution": "Some of these results are doubtful; see the notes after them.", "values": {"formation_energy_eV_per_atom": -1.058, "energy_above_hull_meV_per_atom": 45, "cohesive_energy_eV_per_atom": 5.38, "band_gap_eV": 0.0, "states_at_fermi_level_per_eV_per_atom": 0.35, "unenhanced_sommerfeld_coefficient_mJ_per_K2_per_mol_of_atoms": 0.82, "density_g_per_cm3": 10.45, "volume_Å3_per_atom": 19.42, "magnetic_order": "ferromagnetic", "kind_of_order_is_decided_in_this_method": true, "net_moment_μB_per_formula_unit": 0.31, "formation_energy_with_spin_orbit_eV_per_atom": -1.024, "band_gap_with_spin_orbit_eV": 0.0, "states_at_fermi_level_with_spin_orbit_per_eV_per_atom": 0.38, "dimensions_of_bonding": 3, "is_polar": false, "nearest_neighbours_Å": {"Pt–Al": 2.55, "Ca–Pt": 3.04}, "neighbours": {"Ca": "8 Pt (4 at 3.04 and 4 at 3.05 Å) and 4 Al at 3.39 Å", "Pt": "2 Al at 2.55 Å, 4 Pt at 2.76 Å and 4 Ca (2 at 3.04 and 2 at 3.05 Å)", "Al": "6 Pt at 2.55 Å and 6 Ca at 3.39 Å [distorted icosahedron]"}, "shortest_distances_of_other_pairs_Å": {"Ca–Ca": 3.73}, "lowest_mixture_of_other_formulas": [{"formula": "CaPt2Al", "space_group": "R-3m", "share_of_atoms": 0.727, "formation_energy_eV_per_atom": -1.134, "structure_is_from": "our own calculations"}, {"formula": "CaPt2", "space_group": "Fd-3m", "share_of_atoms": 0.273, "formation_energy_eV_per_atom": -1.024, "structure_is_from": "the Materials Project"}], "energy_above_that_mixture_meV_per_atom": 45}, "structure": {"cell": {"a": 9.49}, "sites": [["Ca", "12e", 0.3036, 0, 0], ["Pt", "24h", 0, 0.3198, 0.3198], ["Al", "8c", 0.25, 0.25, 0.25]], "relaxed_in": "r²SCAN", "before_relaxation": {"source": "a calculated one from the Alexandria database", "space_group": "Im-3m", "cell": {"a": 9.552}, "sites": [["Ca", "12e", 0.3036, 0, 0], ["Pt", "24h", 0, 0.32, 0.32], ["Al", "8c", 0.25, 0.25, 0.25]]}}, "notes_on_the_results": {"notes": ["The relaxed crystal is itself among the listed phases, one from Alexandria.", "DFT often gives a metal weak moments that the real one lacks, so this one's may not be real."]}, "run_times": {"relaxation_and_ground_state": ["The learned potential PET-MAD, first guess at the structure, which DFT may not use (22 atoms): 18 s on 4 vCPUs (AMD EPYC).", "Our DFT code, r²SCAN single point, 4 runs (22 atoms): from 21 s (5×5×5 k-mesh, light settings) to 37 s (6×6×6 k-mesh) on 4 vCPUs (Intel Xeon), summing to 1.9 min.", "Our DFT code, r²SCAN single point, 11 runs (spin-polarised): from 17 s to 3.5 min (both of those: 22 atoms, 5×5×5 k-mesh, light settings) on 16 vCPUs (Intel Xeon), summing to 11 min.", "Our DFT code, r²SCAN relaxation, 4 runs (22 atoms, 5 steps): from 19 s (5×5×5 k-mesh) to 50 s (6×6×6 k-mesh, spin-polarised) on 16 vCPUs, summing to 1.9 min.", "Our DFT code, r²SCAN single point with band energies (22 atoms, 6×6×6 k-mesh, bands at 29 k-points, spin-polarised): 54 s on 16 vCPUs (Intel Xeon).", "Our DFT code, r²SCAN single point with density of states (22 atoms, 4×4×4 k-mesh, 8×8×8 k-mesh for the density of states, spin-polarised): 37 s on 16 vCPUs (Intel Xeon).", "Our DFT code, r²SCAN+SOC single point with density of states (22 atoms, 4×4×4 k-mesh, 8×8×8 k-mesh for the density of states): 2.8 min on 16 vCPUs (Intel Xeon).", "Together these used 4.7 vCPU-hours."]}}